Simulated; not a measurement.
{"formula": "SrBi2O6", "space_group": "P-31m", "property": "an insulator's quasiparticle gap, with spin–orbit coupling", "method": {"name": "G₀W₀ with spin–orbit coupling, starting from the crystal as relaxed in r²SCAN", "program": "dft", "run_in": "G₀W₀ with spin–orbit coupling", "as_run": ["G₀W₀ from r²SCAN, by the DFT code, on the structure that r²SCAN relaxed in the DFT code, with the screening's full dependence on frequency and without phonons. Each band edge is then moved as spin–orbit coupling moves it in r²SCAN."], "by_quantity": ["band gap, least direct gap: G₀W₀ from r²SCAN, plus r²SCAN's shift by spin–orbit coupling"], "in_general": "One step of many-body perturbation theory corrects the band edges, usually r²SCAN's. With elements beyond Ni, each then moves as spin–orbit coupling moves it in r²SCAN. Excitons and phonons are left out. On 23 heavy-atom crystals it missed measured gaps by 0.2 eV on average and 0.9 at worst, mostly too wide. Beyond those, CsF's was 0.8 too narrow. Copper's filled d levels make gaps about 1 eV too narrow, probably partly because our basis is incomplete. The DFT code calculates the quasiparticle levels, and r²SCAN's with and without the coupling. Our own scripts extrapolate the first in plane waves and k-points, interpolate them onto the crystal's denser bands, and add the coupling's effect.", "caveats": ["No parameter was fitted to measurement, but r²SCAN is G₀W₀'s usual start here because it came nearest to measured gaps in tests, which may have included this crystal."]}, "notes": ["G₀W₀ from r²SCAN, by the DFT code, on the structure that r²SCAN relaxed in the DFT code, with the screening's full dependence on frequency and without phonons. Each band edge is then moved as spin–orbit coupling moves it in r²SCAN."], "caution": "Some of these results are doubtful; see the notes after them.", "values": {"band_gap_by_G₀W₀_plus_r²SCAN's_shift_by_spin–orbit_coupling_in_eV": 3.14, "least_direct_gap_by_G₀W₀_plus_r²SCAN's_shift_by_spin–orbit_coupling_in_eV": 3.34, "excess_of_the_least_direct_gap_over_the_band_gap_by_G₀W₀_plus_r²SCAN's_shift_by_spin–orbit_coupling_in_eV": 0.21}, "structure": {"cell": {"a": 5.571, "c": 5.369}, "sites": [["Sr", "1a", 0, 0, 0], ["Bi", "2d", "1/3", "2/3", 0.5], ["O", "6k", 0.3706, 0, 0.2831]], "relaxed_in": "r²SCAN", "starting_structure": "a measured one from the Crystallography Open Database"}, "notes_on_the_results": {"notes": ["Band gap in G₀W₀, with spin–orbit coupling: 3.14 eV, indirect, from a point near k = (0.33, 0.33, 0.2) to Γ. The least direct gap is 3.34 eV, at Γ. Here k is in the reciprocal axes of the conventional cell. Without the coupling the band gap is 3.10 eV. The steps and the error that follow are of that gap.", "In r²SCAN, G₀W₀'s two edge states lie 1.78 eV apart. With bare exact exchange in place of r²SCAN's exchange and correlation they would lie 10.0 eV apart, so screening takes back 6.9 eV. The quasiparticles' weights Z are 0.72 at the top and 0.79 at the bottom.", "Convergence: 36 k-points, with the screening and the empty bands cut off at 100 eV, give an unconverged 2.96 eV. Extrapolating the mesh, from 24 and 36 points, changes that by +0.01 eV. Extrapolating the basis, by runs with harder PAW files and cutoffs of up to 260 eV on a coarser mesh, and by a remainder that is fitted to higher cutoffs in small cells, changes it by +0.13 eV. An edge lies between the mesh's points, where the correction is interpolated. The numerical error is about ±0.06 eV, mostly from the basis."], "on_the_method": {"caveats": ["An edge lies between the mesh's points, where the correction is interpolated. The numerical error is about ±0.06 eV, mostly from the basis."], "uncertainty_of_the_calculation": {"band gap": "0.06 eV"}}}, "run_times": {"this_calculation": ["G₀W₀@r²SCAN quasiparticle energies with their ground state, 6 runs (9 atoms): from 7 s (3 k-points, 366 bands, 100 eV screening cutoff) to 24 s (3 k-points, 1,420 bands, 260 eV screening cutoff) on 4 vCPUs, summing to 87 s.", "r²SCAN single point with band energies (9 atoms, 80 k-points, bands at 11 k-points): 6 s on 4 vCPUs (Intel Xeon 6975P-C).", "r²SCAN+SOC single point with band energies (9 atoms, 80 k-points, with a search for the band edges over many further k-points): 10 s on 16 vCPUs (AMD EPYC).", "Together these used 8.9 vCPU-minutes."]}}